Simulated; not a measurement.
{"formula": "NaTlP2O6", "space_group": "C2/c", "property": "Bader charges", "method": {"name": "r²SCAN, with Bader's analysis of the density", "program": "our DFT code", "known_error": "In our tests on over 100 crystals, our DFT code's and VASP's mean charges of an element differed by 0.01 e in the median, and by about 0.3 e at most, in perchlorates, where our DFT code's match a calculation with all the electrons."}, "notes": ["Sites are numbered by element in the order of the structure's list, and are given only where an element's atoms differ by 0.05 e or more.", "A Bader charge is not an oxidation state: in a salt it's usually smaller, and in an alloy it also counts how the atoms share the space.", "Our own script averages the atoms' charges, and gives any maximum of the density on a bond between two like atoms of a non-metal or metalloid to those atoms.", "The values leave out spin–orbit coupling.", "The remaining notes are on the crystal's structure and ground state.", "The gap in r²SCAN is typically 20 to 30% too narrow, by our tests.", "With spin–orbit coupling a gap in r²SCAN is usually too narrow, so it needn't be nearer the real one than the gap without."], "values": {"mean_charges_e": {"Na": 0.92, "Tl": 0.85, "P": 3.83, "O": -1.57}, "charges_of_unlike_sites_e": {"O1": -1.56, "O2": -1.54, "O3": -1.61}, "mean_basin_volumes_Å3": {"Na": 10.0, "Tl": 27.3, "P": 3.1, "O": 17.4}}, "structure": {"cell": {"a": 10.845, "b": 11.933, "c": 4.613, "beta": 92.45}, "sites": [["Na", "4e", 0, 0.1715, 0.25], ["Tl", "4e", 0, 0.6163, 0.25], ["P", "8f", 0.213, 0.0767, 0.7451], ["O", "8f", 0.1282, 0.1687, 0.6558], ["O", "8f", 0.1508, 0.4087, 0.2578], ["O", "8f", 0.1723, 0.0366, 0.0633]], "relaxed_in": "r²SCAN", "starting_structure": "a calculated one from the Alexandria database"}, "ground_state": {"method": "r²SCAN", "program": "our DFT code", "energy_above_hull_meV_per_atom": 56, "magnetic_order": "none"}, "run_times": {"this_property": ["Our DFT code, r²SCAN single point with Bader charges (20 atoms, 128 k-points): 15 s on 16 vCPUs (Intel Xeon)."]}}